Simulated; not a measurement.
{"formula": "Cs2V3O8", "space_group": "P4bm", "property": "magnetic ground state among collinear orders", "method": {"name": "r²SCAN+U (U = 1 eV on V)", "program": "dft", "known_error": "On oxides and halides with a U in our tests, it told rightly whether a magnet has a net moment or is an antiferromagnet in 158 of 184, missed measured ordered moments by 0.3 μB on average, and gave an order to 10 of 11 that really have none. Its competing phases and elements may have used one too. Put on one zero, their energies agreed within 0.13 meV per atom in nine of ten, but about one magnetic run in fifty ended in another state."}, "notes": ["The moments are spins alone, and a site's is that within a sphere whose radius is about 0.4 of its atom's shortest bond.", "A label such as V1 counts that element's sites, in the structure's order.", "A U can give moments to a compound with one d electron that really has none, as it does the metal SrVO₃, and VO₂, whose ions really pair."], "caution": "Some of these results are doubtful; see the notes after them.", "structure": {"cell": {"a": 8.92, "c": 6.088}, "sites": [["Cs", "4c", 0.171, 0.671, 0], ["V", "2a", 0, 0, 0.4744], ["V", "4c", 0.3667, 0.8667, 0.4772], ["O", "2a", 0, 0, 0.7376], ["O", "2b", 0.5, 0, 0.3704], ["O", "4c", 0.3709, 0.8709, 0.745], ["O", "8d", 0.0839, 0.1933, 0.3786]], "relaxed_in": "r²SCAN+U (U = 1 eV on V)", "starting_structure": "a measured one from the Crystallography Open Database"}, "values": {"magnetic_order": "ferromagnetic", "kind_of_order_is_decided_in_this_method": false, "net_moment_μB_per_formula_unit": 1.0, "magnetisation_T": 0.048, "site_moments_μB": {"V1": 0.66, "V2": 0.04, "O1": -0.1}, "list_of_orders": [{"order": "parallel spins", "energy_meV_per_magnetic_atom": 0}, {"order": "spins opposed in all of the V1–V1 pairs at 6.09 Å and none at 6.31 Å", "energy_meV_per_magnetic_atom": 0.0}, {"order": "spins opposed in all of the V1–V1 pairs at 6.09 Å and half at 6.31 Å", "energy_meV_per_magnetic_atom": 0.2}, {"order": "spins opposed in none of the V1–V1 pairs at 6.09 Å and half at 6.31 Å", "energy_meV_per_magnetic_atom": 0.2}]}, "ground_state": {"method": "r²SCAN+U", "program": "dft", "energy_above_hull_meV_per_atom": 0}, "notes_on_the_results": {"notes": ["By their coarse meshes of k-points, the list's energies can be several meV off.", "The lowest orders that were compared lie within 1 meV per magnetic atom of each other, so in this method the crystal would order only below about 10 K, if at all, unless other pairs of spins couple more strongly.", "The magnetic order is undecided, since the lowest states are too close to rank with confidence. One of them has opposed spins and no net moment, and the values are for another.", "This is the lowest state found from seven collinear starts. The list's distances and energies, per magnetic atom, are from rougher runs with fewer k-points, on the structure relaxed from parallel spins. With the full k-points, and relaxed only where that promised a gain, the best other state lies within 0.1 meV per magnetic atom of it. In the rougher runs, an opposed order at +0.2 meV per magnetic atom has a gap in r²SCAN+U that is 0.10 eV wider than parallel spins'. The list leaves out further states, from +0.4 up. The atoms that count as magnetic here are 1/3 of the V.", "The electrons with a U may settle in several states, and this is the lowest that a search found in this cell."]}}